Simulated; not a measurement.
{"material": "GaN/Al₀.₁₂₅Ga₀.₈₇₅N on AlN(0001)", "family": "junctions of wurtzite nitrides and oxides", "design": {"substrate": "AlN", "face": "0001", "first": "GaN", "second": "Al0.125Ga0.875N"}, "junction": "GaN/Al₀.₁₂₅Ga₀.₈₇₅N on AlN(0001)", "substrate": "AlN", "face": "0001", "method": "VASP. Each layer is strained to the substrate's lattice and relaxed in r²SCAN+rVV10. Its band edges are HSE06's, plus the shift that spin–orbit coupling gives the valence edge in r²SCAN. A superlattice of the two, relaxed in r²SCAN, lines them up. An alloy's conduction edge is the centre of its lowest unfolded valley.", "check_against_measurements": {"summary": "Against ten measured wurtzite junctions, all with GaN or ZnO as one side, changes in the barrier for holes were worse than predicting none. That comes from ScAlN on GaN, which missed a second-hand value (Jin et al., 2020, as quoted by Lonergan et al., 2026) by 0.79 eV. Our DFT code gives the same barrier within 0.01, and the cause is unchecked. Scandium was left out of these rules after that was seen. The other nine missed by 0.07 on average, where their measured barriers average only 0.11 and none is over 0.25, so they miss the bar too. Of four barriers for electrons, two came out at about half the measured value, and one at over twice it. Larger barriers are unchecked, and the gaps weren't scored.", "properties": {"barrier for electrons": {"bar": "missed, with only four measured junctions against the six needed, which were 0.18 eV off on barriers that average 0.33", "least_change_taken_as_resolved": "0.35 eV"}, "barrier for holes": {"bar": "missed, with an error in a change of 0.25 eV, or 0.09 without one junction with scandium, where predicting no change has 0.17 and the bar is half of that", "least_change_taken_as_resolved": "0.35 eV"}}, "failed": {"barrier for holes, counting one junction with scandium, which was then left out of the family": "an error in a change of 0.25 eV, against a bar of 0.09 and 0.17 for predicting no change"}}, "limits": "The atoms are at rest and the interfaces abrupt. Each layer is taken as coherent and uniform, whether or not it could be grown so. This method's gaps are mostly too small, by up to about 0.3 eV in cubic III–V compounds, 0.5 in cubic II–VI ones and 0.9 in ZnO, so it can close a narrow gap that is really open. On this polar face the layers' polarisation gives them fields. The barriers are the steps at the interfaces, without those. An alloy's small cell can split its top valence bands without any strain, which lifts its valence edge. The small cell also mixes the valleys, so the conduction edge can lie 0.3 eV above the cell's lowest level, and is then uncertain by about 0.1. The line-up is the mean over two cuts of the alloy's cell, of which the first is shown.", "definition": "A barrier is the step in energy that a carrier meets in passing from the first layer into the second, as the mean of the superlattice's two interfaces. For electrons it is the second layer's conduction edge less the first's, and for holes the first layer's valence edge less the second's.", "barriers_eV": {"HSE06": {"electrons": 0.146, "holes": 0.112}, "HSE06 with spin–orbit coupling": {"electrons": 0.146, "holes": 0.114}}, "alignment_as_calculated": "of type I, with both carriers in the first layer, though its smaller barrier is near enough to zero for the method's error to change the type", "fields_along_0001_in_the_superlattices_layers_MV_per_cm": [-0.5, 0.5], "first_layer": {"material": "GaN", "cell": "four atoms", "unstrained_a_by_Vegards_law_A": 3.182, "mean_strain_in_plane_percent": -2.51, "strain_along_growth_axis_percent": 1.23, "mean_tensile_stress_in_plane_GPa": -12.4, "mean_bond_lengths_A": {"Ga–N": 1.922}, "band_gap_eV": {"HSE06": 3.326, "HSE06 with spin–orbit coupling": 3.325}, "HSE06_valleys_above_conduction_edge_eV": {"Γ": [0.0], "U": [1.97, 1.97, 1.97], "K": [2.61], "M": [3.36, 3.36, 3.36]}, "r2SCAN_splitting_of_top_two_valence_bands_eV": 0.005, "structure_before_relaxing": {"cell_A": [[3.102, 0.0, 0.0], [-1.551, 2.686, 0.0], [0.0, 0.0, 5.261]], "symbols": ["Ga", "N", "Ga", "N"], "positions_A": [[-0.0, 1.791, 1.315], [-0.0, 1.791, 3.288], [1.551, 0.895, 3.946], [1.551, 0.895, 0.658]]}, "structure_after_relaxing": {"cell_A": [[3.102, 0.0, 0.0], [-1.551, 2.686, 0.0], [0.0, 0.0, 5.245]], "symbols": ["Ga", "N", "Ga", "N"], "positions_A": [[0.0, 1.791, 1.324], [-0.0, 1.791, 3.265], [1.551, 0.895, 3.947], [1.551, 0.895, 0.643]]}}, "second_layer": {"material": "Al0.125Ga0.875N", "cell": "one special quasirandom structure of 32 atoms", "unstrained_a_by_Vegards_law_A": 3.172, "mean_strain_in_plane_percent": -2.21, "strain_along_growth_axis_percent": 1.15, "mean_tensile_stress_in_plane_GPa": -10.7, "mean_bond_lengths_A": {"Al–N": 1.874, "Ga–N": 1.925}, "band_gap_eV": {"HSE06": 3.584, "HSE06 with spin–orbit coupling": 3.584}, "HSE06_valleys_above_conduction_edge_eV": {"Γ": [0.0], "U": [1.81, 1.82, 1.81], "K": [2.38], "M": [3.08, 3.09, 3.08]}, "r2SCAN_splitting_of_top_two_valence_bands_by_strain_and_the_cells_low_symmetry_eV": 0.007, "structure_before_relaxing": {"cell_A": [[6.204, 0.0, 0.0], [-3.102, 5.373, 0.0], [0.0, 0.0, 10.449]], "symbols": ["Al", "N", "Ga", "N", "Ga", "N", "Ga", "N", "Ga", "N", "Al", "N", "Ga", "N", "Ga", "N", "Ga", "N", "Ga", "N", "Ga", "N", "Ga", "N", "Ga", "N", "Ga", "N", "Ga", "N", "Ga", "N"], "positions_A": [[-0.0, 1.791, 1.306], [-0.0, 1.791, 3.265], [1.551, 0.895, 3.918], [1.551, 0.895, 0.653], [-0.0, 1.791, 6.531], [-0.0, 1.791, 8.49], [1.551, 0.895, 9.143], [1.551, 0.895, 5.878], [-1.551, 4.477, 1.306], [-1.551, 4.477, 3.265], [-0.0, 3.582, 3.918], [-0.0, 3.582, 0.653], [-1.551, 4.477, 6.531], [-1.551, 4.477, 8.49], [-0.0, 3.582, 9.143], [-0.0, 3.582, 5.878], [3.102, 1.791, 1.306], [3.102, 1.791, 3.265], [4.653, 0.895, 3.918], [4.653, 0.895, 0.653], [3.102, 1.791, 6.531], [3.102, 1.791, 8.49], [4.653, 0.895, 9.143], [4.653, 0.895, 5.878], [1.551, 4.477, 1.306], [1.551, 4.477, 3.265], [3.102, 3.582, 3.918], [3.102, 3.582, 0.653], [1.551, 4.477, 6.531], [1.551, 4.477, 8.49], [3.102, 3.582, 9.143], [3.102, 3.582, 5.878]]}, "structure_after_relaxing": {"cell_A": [[6.204, 0.0, 0.0], [-3.102, 5.373, 0.0], [0.0, 0.0, 10.429]], "symbols": ["Al", "N", "Ga", "N", "Ga", "N", "Ga", "N", "Ga", "N", "Al", "N", "Ga", "N", "Ga", "N", "Ga", "N", "Ga", "N", "Ga", "N", "Ga", "N", "Ga", "N", "Ga", "N", "Ga", "N", "Ga", "N"], "positions_A": [[-0.0, 1.793, 1.318], [-0.0, 1.831, 3.21], [1.543, 0.899, 3.911], [1.514, 0.913, 0.668], [0.0, 1.799, 6.52], [-0.0, 1.794, 8.457], [1.546, 0.895, 9.147], [1.549, 0.897, 5.851], [-1.548, 4.477, 1.325], [-1.518, 4.459, 3.269], [-0.0, 3.574, 3.9], [0.0, 3.542, 0.662], [-1.541, 4.474, 6.517], [-1.545, 4.478, 8.462], [-0.0, 3.579, 9.149], [0.0, 3.578, 5.79], [3.102, 1.79, 1.312], [3.102, 1.792, 3.247], [4.66, 0.899, 3.911], [4.69, 0.913, 0.668], [3.102, 1.788, 6.53], [3.102, 1.787, 8.473], [4.658, 0.895, 9.147], [4.655, 0.897, 5.851], [1.548, 4.477, 1.325], [1.518, 4.459, 3.269], [3.102, 3.584, 3.923], [3.102, 3.585, 0.644], [1.541, 4.474, 6.517], [1.545, 4.478, 8.462], [3.102, 3.584, 9.133], [3.102, 3.581, 5.861]]}}, "superlattice_before_relaxing": {"cell_A": [[6.204, 0.0, 0.0], [-3.102, 5.373, 0.0], [0.0, 0.0, 31.377]], "symbols": ["Ga", "N", "Ga", "N", "Ga", "N", "Ga", "N", "Ga", "N", "Ga", "N", "Ga", "N", "Ga", "N", "Ga", "N", "Ga", "N", "Ga", "N", "Ga", "N", "Ga", "N", "Ga", "N", "Ga", "N", "Ga", "N", "Ga", "N", "Ga", "N", "Ga", "N", "Ga", "N", "Ga", "N", "Ga", "N", "Ga", "N", "Ga", "N", "Al", "N", "Ga", "N", "Ga", "N", "Ga", "N", "Ga", "N", "Al", "N", "Ga", "N", "Ga", "N", "Ga", "N", "Ga", "N", "Ga", "N", "Ga", "N", "Ga", "N", "Ga", "N", "Ga", "N", "Ga", "N", "Al", "N", "Ga", "N", "Ga", "N", "Al", "N", "Ga", "N", "Ga", "N", "Ga", "N", "Ga", "N"], "positions_A": [[0.0, 1.791, 1.324], [-0.0, 1.791, 3.265], [1.551, 0.895, 3.947], [1.551, 0.895, 0.643], [0.0, 1.791, 6.569], [-0.0, 1.791, 8.51], [1.551, 0.895, 9.191], [1.551, 0.895, 5.887], [0.0, 1.791, 11.814], [-0.0, 1.791, 13.754], [1.551, 0.895, 14.436], [1.551, 0.895, 11.132], [-1.551, 4.477, 1.324], [-1.551, 4.477, 3.265], [-0.0, 3.582, 3.947], [-0.0, 3.582, 0.643], [-1.551, 4.477, 6.569], [-1.551, 4.477, 8.51], [-0.0, 3.582, 9.191], [-0.0, 3.582, 5.887], [-1.551, 4.477, 11.814], [-1.551, 4.477, 13.754], [-0.0, 3.582, 14.436], [-0.0, 3.582, 11.132], [3.102, 1.791, 1.324], [3.102, 1.791, 3.265], [4.653, 0.895, 3.947], [4.653, 0.895, 0.643], [3.102, 1.791, 6.569], [3.102, 1.791, 8.51], [4.653, 0.895, 9.191], [4.653, 0.895, 5.887], [3.102, 1.791, 11.814], [3.102, 1.791, 13.754], [4.653, 0.895, 14.436], [4.653, 0.895, 11.132], [1.551, 4.477, 1.324], [1.551, 4.477, 3.265], [3.102, 3.582, 3.947], [3.102, 3.582, 0.643], [1.551, 4.477, 6.569], [1.551, 4.477, 8.51], [3.102, 3.582, 9.191], [3.102, 3.582, 5.887], [1.551, 4.477, 11.814], [1.551, 4.477, 13.754], [3.102, 3.582, 14.436], [3.102, 3.582, 11.132], [-0.0, 1.793, 17.052], [0.0, 1.831, 18.944], [1.543, 0.899, 19.645], [1.514, 0.913, 16.402], [0.0, 1.799, 22.254], [-0.0, 1.794, 24.191], [1.546, 0.895, 24.881], [1.549, 0.897, 21.585], [-1.548, 4.477, 17.059], [-1.518, 4.459, 19.004], [-0.0, 3.574, 19.635], [0.0, 3.542, 16.397], [-1.541, 4.474, 22.252], [-1.545, 4.478, 24.196], [-0.0, 3.579, 24.883], [0.0, 3.578, 21.524], [3.102, 1.79, 17.047], [3.102, 1.792, 18.981], [4.66, 0.899, 19.645], [4.69, 0.913, 16.402], [3.102, 1.788, 22.264], [3.102, 1.787, 24.207], [4.658, 0.895, 24.881], [4.655, 0.897, 21.585], [1.548, 4.477, 17.059], [1.518, 4.459, 19.004], [3.102, 3.584, 19.657], [3.102, 3.585, 16.378], [1.541, 4.474, 22.252], [1.545, 4.478, 24.196], [3.102, 3.584, 24.868], [3.102, 3.581, 21.596], [-0.0, 1.793, 27.48], [0.0, 1.831, 29.373], [1.543, 0.899, 30.074], [1.514, 0.913, 26.83], [-1.548, 4.477, 27.488], [-1.518, 4.459, 29.432], [-0.0, 3.574, 30.063], [0.0, 3.542, 26.825], [3.102, 1.79, 27.475], [3.102, 1.792, 29.41], [4.66, 0.899, 30.074], [4.69, 0.913, 26.83], [1.548, 4.477, 27.488], [1.518, 4.459, 29.432], [3.102, 3.584, 30.086], [3.102, 3.585, 26.807]]}, "superlattice_after_relaxing": {"cell_A": [[6.204, 0.0, 0.0], [-3.102, 5.373, 0.0], [0.0, 0.0, 31.377]], "symbols": ["Ga", "N", "Ga", "N", "Ga", "N", "Ga", "N", "Ga", "N", "Ga", "N", "Ga", "N", "Ga", "N", "Ga", "N", "Ga", "N", "Ga", "N", "Ga", "N", "Ga", "N", "Ga", "N", "Ga", "N", "Ga", "N", "Ga", "N", "Ga", "N", "Ga", "N", "Ga", "N", "Ga", "N", "Ga", "N", "Ga", "N", "Ga", "N", "Al", "N", "Ga", "N", "Ga", "N", "Ga", "N", "Ga", "N", "Al", "N", "Ga", "N", "Ga", "N", "Ga", "N", "Ga", "N", "Ga", "N", "Ga", "N", "Ga", "N", "Ga", "N", "Ga", "N", "Ga", "N", "Al", "N", "Ga", "N", "Ga", "N", "Al", "N", "Ga", "N", "Ga", "N", "Ga", "N", "Ga", "N"], "positions_A": [[0.0, 1.801, 1.314], [0.0, 1.794, 3.257], [1.55, 0.894, 3.936], [1.548, 0.897, 0.642], [-0.0, 1.79, 6.564], [-0.0, 1.791, 8.509], [1.552, 0.896, 9.191], [1.55, 0.895, 5.881], [-0.0, 1.791, 11.815], [-0.0, 1.79, 13.757], [1.547, 0.897, 14.451], [1.552, 0.895, 11.136], [-1.541, 4.472, 1.307], [-1.547, 4.476, 3.252], [-0.0, 3.582, 3.943], [-0.0, 3.577, 0.579], [-1.552, 4.477, 6.564], [-1.552, 4.477, 8.509], [-0.0, 3.582, 9.191], [-0.0, 3.582, 5.886], [-1.55, 4.478, 11.82], [-1.549, 4.479, 13.766], [-0.0, 3.578, 14.447], [-0.0, 3.582, 11.136], [3.102, 1.789, 1.321], [3.102, 1.79, 3.261], [4.654, 0.894, 3.936], [4.656, 0.897, 0.642], [3.102, 1.791, 6.561], [3.102, 1.791, 8.506], [4.652, 0.896, 9.191], [4.654, 0.895, 5.881], [3.102, 1.789, 11.822], [3.102, 1.788, 13.77], [4.657, 0.897, 14.451], [4.652, 0.895, 11.136], [1.541, 4.472, 1.307], [1.547, 4.476, 3.252], [3.102, 3.583, 3.933], [3.102, 3.581, 0.649], [1.552, 4.477, 6.564], [1.552, 4.477, 8.509], [3.102, 3.581, 9.193], [3.102, 3.583, 5.878], [1.55, 4.478, 11.82], [1.549, 4.479, 13.766], [3.102, 3.584, 14.44], [3.102, 3.581, 11.14], [-0.0, 1.794, 17.05], [-0.0, 1.833, 18.944], [1.543, 0.9, 19.645], [1.514, 0.914, 16.401], [0.0, 1.799, 22.255], [0.0, 1.794, 24.194], [1.547, 0.896, 24.884], [1.549, 0.897, 21.585], [-1.547, 4.476, 17.058], [-1.518, 4.459, 19.003], [0.0, 3.575, 19.635], [0.0, 3.542, 16.392], [-1.541, 4.474, 22.253], [-1.546, 4.478, 24.199], [0.0, 3.579, 24.887], [0.0, 3.578, 21.525], [3.102, 1.79, 17.047], [3.102, 1.792, 18.982], [4.661, 0.9, 19.645], [4.69, 0.914, 16.401], [3.102, 1.788, 22.266], [3.102, 1.788, 24.209], [4.657, 0.896, 24.884], [4.655, 0.897, 21.585], [1.547, 4.476, 17.058], [1.518, 4.459, 19.003], [3.102, 3.584, 19.659], [3.102, 3.585, 16.377], [1.541, 4.474, 22.253], [1.546, 4.478, 24.199], [3.102, 3.584, 24.872], [3.102, 3.581, 21.597], [0.0, 1.793, 27.484], [0.0, 1.832, 29.377], [1.543, 0.9, 30.081], [1.514, 0.913, 26.834], [-1.548, 4.477, 27.494], [-1.517, 4.458, 29.438], [0.0, 3.574, 30.065], [0.0, 3.542, 26.831], [3.102, 1.789, 27.479], [3.102, 1.791, 29.414], [4.661, 0.9, 30.081], [4.69, 0.913, 26.834], [1.548, 4.477, 27.494], [1.517, 4.458, 29.438], [3.102, 3.583, 30.091], [3.102, 3.585, 26.811]]}, "run_times": ["r²SCAN+rVV10 relaxation of a strained layer in VASP, 2 runs (4 to 32 atoms): 96 to 1,243 s each on 16 vCPUs (AMD EPYC).", "r²SCAN and HSE06 levels of a strained layer in VASP, 2 runs (4 to 32 atoms): 417 to 3,158 s each on 16 vCPUs (AMD EPYC).", "r²SCAN levels of a strained layer, without and with spin–orbit coupling, in VASP, 2 runs (4 to 32 atoms): 74 to 1,049 s each on 16 vCPUs (AMD EPYC).", "r²SCAN relaxation of the superlattice in VASP, 2 runs (96 atoms): 885 to 1,100 s each on 60 vCPUs (AMD EPYC)."]}